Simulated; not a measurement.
{"formula": "Mg14ZrAl", "space_group": "P-6m2", "property": "orbital make-up of the electronic states", "method": {"name": "r²SCAN, with Löwdin's projections of the states", "program": "our DFT code", "known_error": "In our tests on 61 crystals, our DFT code and VASP agreed within 0.05 eV on a centre and 1 point on a share nine times in ten, but another choice of orbitals often changes a share by 10 to 60% of itself, and typically moves a centre by 0.1 eV, or by 0.3 for an early metal's d and 0.7 for a metal's p."}, "notes": ["Our DFT code projects the states on free atoms' orbitals, made orthogonal by Löwdin's method, and our own script averages over energy, so counts and shares are approximate.", "A shell's centre is the mean energy of the middle 80% of its filled states, over all its element's atoms, and its marks are the means around their 10% and 90% points. Its count includes its share of the bonds, so a formally empty shell has one too.", "Energies are from the Fermi level, and states are counted down to −17 eV. A shell may have gaps between its marks, so its centre is a mean and needn't be a level. Weight in a distant band can pull a mark far out, and the centre too.", "Densities of states are of both spins, and are converged to about 5%, except beside narrow peaks and in dips. Those at the Fermi level are averaged over about 0.1 eV, so beside a steep edge they take in its tail."], "caution": "Some of these results are doubtful; see the notes after them.", "structure": {"cell": {"a": 6.331, "c": 10.152}, "sites": [["Mg", "2g", 0, 0, 0.2412], ["Mg", "3j", 0.8286, 0.1714, 0], ["Mg", "3k", 0.8354, 0.1646, 0.5], ["Mg", "6n", 0.495, 0.505, 0.2541], ["Zr", "1c", "1/3", "2/3", 0], ["Al", "1d", "1/3", "2/3", 0.5]], "relaxed_in": "r²SCAN", "starting_structure": "a calculated one from the Alexandria database"}, "values": {"filled_shells": {"Zr 4d": {"electrons_per_atom": 4.1, "centre_eV": -1.01, "lower_mark_eV": -2.9, "upper_mark_eV": -0.2}, "Al 3p": {"electrons_per_atom": 3.6, "centre_eV": -2.54, "lower_mark_eV": -5.0, "upper_mark_eV": -0.5}}, "states_at_the_fermi_level_per_eV_per_atom": 0.37, "mean_states_per_eV_per_atom_in_ranges_from_the_fermi_level": {"−1.5 to 0 eV": 0.47, "−0.3 to 0 eV": 0.4, "0 to 0.3 eV": 0.51, "0 to 1.5 eV": 0.46}, "shares_at_the_fermi_level_percent": {"Zr 4d": 26, "Al 3p": 10, "the rest": 64}, "states_at_the_fermi_level_per_eV_per_atom_of_its_element": {"Zr 4d": 1.52, "Al 3p": 0.6}}, "ground_state": {"method": "r²SCAN", "program": "our DFT code", "energy_above_hull_meV_per_atom": 89, "magnetic_order": "ferromagnetic", "kind_of_order_is_decided_in_this_method": false}, "notes_on_the_results": {"notes": ["Within 1.5 eV of the Fermi level the density of states, per eV and atom and averaged over about 0.1 eV, is highest (0.53) at −0.40 eV. Within 1.5 eV of the Fermi level it is lowest (0.36) at −0.10 eV.", "The rest of the states lies in shells that aren't named, such as most elements' outer s, or in no orbital, as between the atoms. At the Fermi level it is so large that the named shells are a poor description. Most metals' empty p shells aren't projected on, so their neighbours' counts and shares take in part of that weight.", "The remaining notes are on the crystal's structure and ground state.", "Another structure of this formula, one from the Materials Project in space group Amm2, lies 21 meV per atom below the crystal.", "The magnetic order is undecided, since the lowest states are too close to rank with confidence. DFT often gives a metal weak moments that the real one lacks, so this one's may not be real."]}, "run_times": {"this_property": ["Our DFT code, r²SCAN single point with density of states, 2 runs (16 atoms, 1,008-point k-mesh for the density of states, spin-polarised): 1.9 min (196 k-points) and 3.4 min (600 k-points) on 16 vCPUs (Intel Xeon)."]}}